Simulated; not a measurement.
{"formula": "K2CoCl2F4", "space_group": "C2/m", "property": "altermagnetism and spin splitting", "method": {"name": "r²SCAN+U (U = 2.3 eV on Co)", "program": "dft", "known_error": "Its classing of a given order agreed with a second analysis for all 137 antiferromagnets in our tests, so it is as sure as the calculated order and structure."}, "notes": ["The remaining notes are on the crystal's structure and ground state.", "In our tests on five chlorides and bromides, the gap in r²SCAN with a U was up to 1.5 eV too narrow. We have tested no fluoride, whose gap may be several eV too narrow.", "r²SCAN+U can choose the wrong magnetic order, or give one to a crystal that really has none.", "With a U, an order of the d orbitals can distort a crystal far more than it really does."], "structure": {"cell": {"a": 10.149, "b": 6.295, "c": 6.504, "beta": 126.89}, "sites": [["K", "4i", 0.2574, 0, 0.7915], ["Co", "2a", 0, 0, 0], ["Cl", "4i", 0.2729, 0, 0.3166], ["F", "8j", 0.0307, 0.2021, 0.8389]], "relaxed_in": "r²SCAN+U (U = 2.3 eV on Co)", "starting_structure": "a calculated one, made by putting other elements into a structure from the Materials Project or the Crystallography Open Database and relaxing it with the learned potential PET-OMat"}, "values": {"is_altermagnet": false, "largest_spin_moment_within_a_sphere_μB": 1.05}, "ground_state": {"method": "r²SCAN+U", "program": "dft", "energy_above_hull_meV_per_atom": 129, "magnetic_order": "antiferromagnetic"}, "notes_on_the_results": {"notes": ["In the calculated order, spins are parallel out to 5.97 Å, and opposed in all of the Co–Co pairs at 6.19 Å and in none at 6.30 Å. The real crystal's pattern can be another.", "It isn't an altermagnet, since a translation takes one spin's atoms to the other's, which makes the two spins' bands the same at every k-point. None of the orders that were searched is one.", "The remaining notes are on the crystal's structure and ground state.", "The crystal's relaxation began in space group I4/mmm with 9 atoms in the primitive cell, and didn't keep that symmetry."]}}